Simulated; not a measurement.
{"formula": "La8GeSe3S4", "space_group": "R-3m", "property": "surface energy and work function", "of": {"face": "(1 0 -1 1)", "terminations": ["4 La, with GeSeS2 at 1.71 Å beneath it as cut", "Se2S2, with 4 La at 1.76 Å beneath it as cut"]}, "method": {"name": "r²SCAN+rVV10 on a slab", "program": "dft", "known_error": "In our r²SCAN tests, work functions were 0.2 eV too low on average and up to 0.7 (37 faces of 16 crystals), and five elements' mean surface energies within 21% of measurement; compounds' are untested."}, "notes": ["The surface stress is rough: in our test on one face of a metal, it went from 0.8 to 1.9 N/m with the mesh and the thickness.", "The cut breaks 9.6 La–S (2.94 to 3.00 Å) and 9.6 La–Se (3.06 to 3.07 Å) bonds per nm², for the two new faces together.", "The slab's two sides differ, so its energy and stress are their means, and any pair of numbers is in the order of the terminations.", "The slab is bare and stoichiometric. A learned potential (PET-OMat) chose its cut and starting positions, from which r²SCAN+rVV10 relaxed it, with its middle held. A reconstruction may have been missed, and no other thickness was tried."], "structure": {"cell": {"a": 8.49, "c": 20.772}, "sites": [["La", "6c", 0, 0, 0.2447], ["La", "18h", 0.1638, 0.8362, 0.0866], ["Ge", "3a", 0, 0, 0], ["Se", "9e", 0.5, 0, 0], ["S", "3b", 0, 0, 0.5], ["S", "9d", 0.5, 0, 0.5]], "relaxed_in": "r²SCAN+rVV10", "starting_structure": "a calculated one from the Alexandria database", "slab": {"atoms": 32, "thickness_A": 13.9, "surface_cell": {"a": 8.48, "b": 8.48, "gamma": 119.9}}}, "values": {"mean_surface_energy_J_per_m2": 1.47, "work_function_eV": [3.36, 5.56], "mean_tensile_surface_stress_averaged_over_directions_N_per_m": -0.4, "outer_atoms_move_out_from_slab_middle_A": [{"La": -0.11}, {"Se": 0.0, "S": {"least": -0.3, "greatest": -0.18}}]}, "ground_state": {"method": "r²SCAN+rVV10", "program": "dft", "energy_above_hull_meV_per_atom": 12, "magnetic_order": "none"}, "notes_on_the_results": {"notes": ["Another cut of this face gives 1.33 J/m², as the mean of its two sides."]}, "run_times": {"this_property": ["The learned potential PET-OMat, first guess at the structure, which DFT may not use (16 atoms): 10 s on 4 vCPUs (AMD EPYC).", "The learned potential PET-OMat, screening and relaxations of candidate slabs, 3 runs (at most 112 atoms): from 26 s (1 face) to 2.2 min (12 faces) on 16 vCPUs, summing to 3.2 min.", "r²SCAN+rVV10 relaxation in a fixed cell, 5 runs (32 atoms, 25 k-points, cell with vacuum): from 68 s (5 steps) to 2.8 min (6 steps) on 16 vCPUs (Intel Xeon), summing to 9.5 min.", "r²SCAN+rVV10 single point, 8 runs: from 32 s (16 atoms, 490 k-points) to 2.2 min (16 atoms, 539 k-points) on 16 vCPUs, summing to 11 min.", "Together these used 6.4 vCPU-hours.", "These runs were for 5 cuts of its faces together."]}}